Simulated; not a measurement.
{"formula": "MgScHfS4", "space_group": "Imma", "property": "plasma frequency and Fermi velocity", "method": {"name": "r²SCAN", "program": "The DFT code and BoltzTraP2 26.3.1", "known_error": "In our tests on 28 metals, its plasma frequencies missed the measured ones by 13% in the median and were mostly too high, most of all in the magnets Fe and FeSn, at 1.7 and 2.6 times the measured."}, "notes": ["BoltzTraP2 interpolated the bands from 125 irreducible k-points. The sums over the Fermi surface are at 300 K, without spin–orbit coupling. The plasma frequency is Drude's, unscreened. All electrons are taken to have one mean free path λ, which isn't calculated. Correlations that make electrons heavier are left out."], "values": {"plasma_frequency_eV": 2.85, "rms_fermi_velocity_1e5_m_per_s": 4.27, "resistivity_times_mean_free_path_1e-16_ohm_m2": 26.7, "lowest_plasma_frequency_eV": 2.35, "highest_plasma_frequency_eV": 3.45, "resistivity_times_mean_free_path_along_best_axis_1e-16_ohm_m2": 19.1, "resistivity_times_mean_free_path_along_worst_axis_1e-16_ohm_m2": 37.5}, "structure": {"cell": {"a": 7.393, "b": 7.594, "c": 10.656}, "sites": [["Mg", "4e", 0, 0.25, 0.6251], ["Sc", "4a", 0, 0, 0], ["Hf", "4c", 0.25, 0.25, 0.25], ["S", "8h", 0, 0.0136, 0.2442], ["S", "8i", 0.2376, 0.25, 0.0099]], "relaxed_in": "r²SCAN", "starting_structure": "a calculated one from the Alexandria database"}, "ground_state": {"method": "r²SCAN", "program": "dft", "energy_above_hull_meV_per_atom": 39, "magnetic_order": "none"}, "notes_on_the_results": {"notes": ["The plasma frequency is 3.45 eV along a, 2.63 along c and 2.35 along b, with a root mean square of 2.85. On their own k-mesh, these sums have 0.36 states per eV and atom at the Fermi level.", "The resistivity times λ is 19.1 × 10⁻¹⁶ Ω m² along a, 30.2 along c and 37.5 along b, with a harmonic mean of 26.7."]}, "run_times": {"this_property": ["r²SCAN single point with band energies, 3 runs (14 atoms, 144 k-points): from 10 s (bands at 54 k-points) to 26 s (bands at 320 k-points) on 16 vCPUs (AMD EPYC), summing to 53 s.", "BoltzTraP2, band interpolation and Boltzmann transport, 2 runs (14 atoms, 4 bands): 4 s (54 irreducible k-points) and 4 s (125 irreducible k-points) on 4 vCPUs (AMD EPYC).", "Together these used 15 vCPU-minutes."]}}